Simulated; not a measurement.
{"formula": "InAs", "space_group": "P6_3mc", "property": "Bader charges", "method": {"name": "r²SCAN+rVV10, with Bader's analysis of the density", "program": "our DFT code", "known_error": "In our tests on over 100 crystals, our DFT code's and VASP's mean charges of an element differed by 0.01 e in the median, and by about 0.3 e at most, in perchlorates, where our DFT code's match a calculation with all the electrons."}, "notes": ["A Bader charge is not an oxidation state: in a salt it's usually smaller, and in an alloy it also counts how the atoms share the space.", "Our own script averages the atoms' charges, and gives any maximum of the density on a bond between two like atoms of a non-metal or metalloid to those atoms."], "caution": "The crystal's structure or ground state is in some doubt; see the notes after the results.", "values": {"mean_charges_e": {"In": 0.85, "As": -0.85}, "mean_basin_volumes_Å3": {"In": 23.4, "As": 32.9}}, "structure": {"cell": {"a": 4.291, "c": 7.054}, "sites": [["In", "2b", "1/3", "2/3", 0], ["As", "2b", "1/3", "2/3", 0.3742]], "relaxed_in": "r²SCAN+rVV10", "starting_structure": "a calculated one from the Open Quantum Materials Database"}, "ground_state": {"method": "r²SCAN+rVV10", "program": "our DFT code", "energy_above_hull_meV_per_atom": 7, "magnetic_order": "none"}, "notes_on_the_results": {"notes": ["The remaining notes are on the crystal's structure and ground state.", "The crystal lies 7 meV per atom above another structure of this formula, a measured one (COD 1537448) in space group F-43m.", "In r²SCAN+rVV10, a gap as narrow as this crystal's is often half the real one, or less."]}, "run_times": {"this_property": ["Our DFT code, r²SCAN+rVV10 single point with Bader charges (4 atoms, 486 k-points): 5 s on 4 vCPUs (AMD EPYC)."]}}